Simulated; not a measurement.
{"material": "amorphous Si₀.₇Ge₀.₃O₂ on 4H-SiC", "family": "amorphous insulators on GaN and silicon carbide", "design": {"channel": "4H-SiC", "host": "Si", "guest": "Ge", "share": 0.3, "nitrogen": 0}, "what": "one periodic stack of amorphous Si₀.₇Ge₀.₃O₂ and 4H-SiC(0001), with two interfaces", "formula": "C120Ge11H24O84Si145", "method": "Quenched from the melt with the learned potential PET-MAD, and partly relaxed in r²SCAN with the channel's inner planes held. The barriers use this stack's line-up, HSE06 edges for the channel, and dielectric-dependent PBE0 edges for the vibrating glass. The channel is two mirrored halves, whose backs are capped with hydrogen and face each other across a gap.", "check_against_measurements": {"summary": "Barriers for holes were compared with 18 photoemission values from three groups, mostly of simple oxides on GaN. A change of insulator within one group's values was 0.63 eV off, against 1.03 eV for predicting no change, but among the metal oxides alone it was hardly better than predicting no change. Barriers for electrons failed the same check (1.6 eV off, no better than no change), and oxynitrides, the interface's own dipole and the other properties are unchecked.", "properties": {"barrier for holes": {"bar": "missed, with an error in a change of 0.63 eV, where 0.5 was allowed and predicting no change gives 1.03", "least_change_taken_as_resolved": "0.65 eV"}}, "failed": {"barrier for electrons": "an error in a change of 1.63 eV, against a bar of 0.50 and 1.60 for predicting no change"}}, "known_limit": "Against 12 measured cases on GaN and SiC, ten of this method's conduction edges were within about 0.8 eV, as often high as low. MgO's was about 3 eV too low, and that of an oxide of Al and Ti 1.5 eV too high. So a change in the barrier for electrons between insulators was no better than predicting none.", "caveats": ["By our own rule, a cell is partly crystallised if its cations' strongest Bragg peak is over half a perfect crystal's. Glassy ones have 0.15 to 0.4 of it, and some lie between.", "The hybrid's gaps of these glasses can miss those of real films by about 2 eV either way. Silica's is 9.9 eV against a measured 8.9 (Afanas'ev and Stesmans, 2000), and MgO's barriers on GaN are 2.3 eV for holes and 0.1 for electrons, against a measured 1.2 and 2.8 (Supardan and colleagues, 2019)."], "against_photoemission": "This very pair wasn't compared. In the check's SiO₂ on 4H-SiC, the insulator's conduction edge over the channel's valence edge is 0.13 eV above one group's measured value, and the barrier for holes is 0.88 eV above one group's measured value. This design may miss by another amount.", "quench_ps": 13.8, "partly_crystallised": false, "strongest_bragg_peak_of_the_cations": 0.251, "barriers_ev": {"electrons": 2.606, "holes": 2.411}, "r2scan_gap_at_one_k_point_ev": 0.021, "largest_force_left_ev_angstrom": 0.087, "structure_from_learned_potential": {"lattice_angstrom": [[9.228, 5.328, 0.0], [-9.228, 5.328, 0.0], [0.0, 0.0, 47.318]], "sites_fractional": [["Si", 0.997, 0.4981, 0.5791], ["Si", 0.1691, 0.8409, 0.5827], ["Si", 0.9972, 0.9996, 0.5783], ["Si", 0.1584, 0.3324, 0.5808], ["Si", 0.3329, 0.6695, 0.579], ["Si", 0.3408, 0.1697, 0.5811], ["Si", 0.4918, 0.4972, 0.5798], ["Si", 0.6634, 0.8344, 0.5785], ["Si", 0.4993, 0.9986, 0.5778], ["Si", 0.6601, 0.3312, 0.5799], ["Si", 0.8337, 0.6646, 0.5788], ["Si", 0.831, 0.1692, 0.578], ["C", 0.1643, 0.6701, 0.5676], ["C", 0.3326, 0.0003, 0.5661], ["C", 0.1686, 0.1688, 0.5677], ["C", 0.3267, 0.499, 0.5664], ["C", 0.4982, 0.8323, 0.5639], ["C", 0.4986, 0.3363, 0.5653], ["C", 0.6643, 0.6657, 0.5669], ["C", 0.8306, 0.0007, 0.5654], ["C", 0.6637, 0.1668, 0.5653], ["C", 0.8301, 0.4969, 0.5658], ["C", 0.0008, 0.8335, 0.5662], ["C", 0.9982, 0.3336, 0.5644], ["Si", 0.1663, 0.668, 0.5269], ["Si", 0.3325, 0.9997, 0.5264], ["Si", 0.1677, 0.1677, 0.527], ["Si", 0.3316, 0.4993, 0.5264], ["Si", 0.4996, 0.833, 0.5253], ["Si", 0.4996, 0.3337, 0.5261], ["Si", 0.666, 0.6661, 0.5265], ["Si", 0.8326, 0.0001, 0.5258], ["Si", 0.6661, 0.1669, 0.5259], ["Si", 0.8325, 0.4989, 0.5262], ["Si", 0.001, 0.8333, 0.5264], ["Si", 0.0001, 0.3335, 0.5256], ["C", 0.1667, 0.5, 0.5127], ["C", 0.3333, 0.8333, 0.5127], ["C", 0.1667, 1.0, 0.5127], ["C", 0.3333, 0.3333, 0.5127], ["C", 0.5, 0.6667, 0.5127], ["C", 0.5, 0.1667, 0.5127], ["C", 0.6667, 0.5, 0.5127], ["C", 0.8333, 0.8333, 0.5127], ["C", 0.6667, 1.0, 0.5127], ["C", 0.8333, 0.3333, 0.5127], ["C", 0.0, 0.6667, 0.5127], ["C", 0.0, 0.1667, 0.5127], ["Si", 0.1667, 0.5, 0.4727], ["Si", 0.3333, 0.8333, 0.4727], ["Si", 0.1667, 1.0, 0.4727], ["Si", 0.3333, 0.3333, 0.4727], ["Si", 0.5, 0.6667, 0.4727], ["Si", 0.5, 0.1667, 0.4727], ["Si", 0.6667, 0.5, 0.4727], ["Si", 0.8333, 0.8333, 0.4727], ["Si", 0.6667, 1.0, 0.4727], ["Si", 0.8333, 0.3333, 0.4727], ["Si", 0.0, 0.6667, 0.4727], ["Si", 0.0, 0.1667, 0.4727], ["C", 0.1667, 0.6667, 0.4594], ["C", 0.3333, 0.0, 0.4594], ["C", 0.1667, 0.1667, 0.4594], ["C", 0.3333, 0.5, 0.4594], ["C", 0.5, 0.8333, 0.4594], ["C", 0.5, 0.3333, 0.4594], ["C", 0.6667, 0.6667, 0.4594], ["C", 0.8333, 0.0, 0.4594], ["C", 0.6667, 0.1667, 0.4594], ["C", 0.8333, 0.5, 0.4594], ["C", 0.0, 0.8333, 0.4594], ["C", 0.0, 0.3333, 0.4594], ["Si", 0.1667, 0.6667, 0.4195], ["Si", 0.3333, 0.0, 0.4195], ["Si", 0.1667, 0.1667, 0.4195], ["Si", 0.3333, 0.5, 0.4195], ["Si", 0.5, 0.8333, 0.4195], ["Si", 0.5, 0.3333, 0.4195], ["Si", 0.6667, 0.6667, 0.4195], ["Si", 0.8333, 0.0, 0.4195], ["Si", 0.6667, 0.1667, 0.4195], ["Si", 0.8333, 0.5, 0.4195], ["Si", 0.0, 0.8333, 0.4195], ["Si", 0.0, 0.3333, 0.4195], ["C", 1.0, 0.5, 0.4063], ["C", 0.1667, 0.8333, 0.4063], ["C", 0.0, 0.0, 0.4063], ["C", 0.1667, 0.3333, 0.4063], ["C", 0.3333, 0.6667, 0.4063], ["C", 0.3333, 0.1667, 0.4063], ["C", 0.5, 0.5, 0.4063], ["C", 0.6667, 0.8333, 0.4063], ["C", 0.5, 1.0, 0.4063], ["C", 0.6667, 0.3333, 0.4063], ["C", 0.8333, 0.6667, 0.4063], ["C", 0.8333, 0.1667, 0.4063], ["Si", 1.0, 0.5, 0.3663], ["Si", 0.1667, 0.8333, 0.3663], ["Si", 0.0, 0.0, 0.3663], ["Si", 0.1667, 0.3333, 0.3663], ["Si", 0.3333, 0.6667, 0.3663], ["Si", 0.3333, 0.1667, 0.3663], ["Si", 0.5, 0.5, 0.3663], ["Si", 0.6667, 0.8333, 0.3663], ["Si", 0.5, 1.0, 0.3663], ["Si", 0.6667, 0.3333, 0.3663], ["Si", 0.8333, 0.6667, 0.3663], ["Si", 0.8333, 0.1667, 0.3663], ["C", 0.1667, 0.6667, 0.353], ["C", 0.3333, 0.0, 0.353], ["C", 0.1667, 0.1667, 0.353], ["C", 0.3333, 0.5, 0.353], ["C", 0.5, 0.8333, 0.353], ["C", 0.5, 0.3333, 0.353], ["C", 0.6667, 0.6667, 0.353], ["C", 0.8333, 0.0, 0.353], ["C", 0.6667, 0.1667, 0.353], ["C", 0.8333, 0.5, 0.353], ["C", 0.0, 0.8333, 0.353], ["C", 0.0, 0.3333, 0.353], ["H", 0.1667, 0.6667, 0.3304], ["H", 0.3333, 0.0, 0.3304], ["H", 0.1667, 0.1667, 0.3304], ["H", 0.3333, 0.5, 0.3304], ["H", 0.5, 0.8333, 0.3304], ["H", 0.5, 0.3333, 0.3304], ["H", 0.6667, 0.6667, 0.3304], ["H", 0.8333, 0.0, 0.3304], ["H", 0.6667, 0.1667, 0.3304], ["H", 0.8333, 0.5, 0.3304], ["H", 0.0, 0.8333, 0.3304], ["H", 0.0, 0.3333, 0.3304], ["Si", 0.0019, 0.5016, 0.0012], ["Si", 0.1731, 0.8419, 0.9984], ["Si", 0.0032, 0.0137, 0.9974], ["Si", 0.1718, 0.3394, 0.0021], ["Si", 0.335, 0.6676, 0.0002], ["Si", 0.3353, 0.1687, 0.0011], ["Si", 0.498, 0.5017, 0.9996], ["Si", 0.6696, 0.8336, 0.9982], ["Si", 0.5006, 0.0037, 0.0001], ["Si", 0.6668, 0.3351, 0.0019], ["Si", 0.8361, 0.6644, 0.9991], ["Si", 0.8364, 0.1706, 0.9997], ["C", 0.169, 0.672, 0.0124], ["C", 0.3353, 0.0025, 0.0146], ["C", 0.169, 0.1701, 0.0136], ["C", 0.3367, 0.5046, 0.0152], ["C", 0.5031, 0.836, 0.012], ["C", 0.5002, 0.3367, 0.0135], ["C", 0.6688, 0.6669, 0.012], ["C", 0.8337, 0.0018, 0.0125], ["C", 0.6686, 0.168, 0.0133], ["C", 0.8354, 0.5014, 0.0148], ["C", 0.0021, 0.8398, 0.0102], ["C", 0.0022, 0.3352, 0.014], ["Si", 0.1673, 0.6681, 0.0528], ["Si", 0.3334, 1.0, 0.0536], ["Si", 0.1666, 0.1666, 0.0533], ["Si", 0.3341, 0.5009, 0.0539], ["Si", 0.5008, 0.8338, 0.0526], ["Si", 0.4997, 0.3342, 0.0534], ["Si", 0.667, 0.6666, 0.0526], ["Si", 0.8334, 0.9999, 0.0526], ["Si", 0.6671, 0.1665, 0.0532], ["Si", 0.8337, 0.5004, 0.0538], ["Si", 0.0005, 0.835, 0.0519], ["Si", 0.0, 0.3334, 0.0535], ["C", 0.1667, 0.5, 0.0664], ["C", 0.3333, 0.8333, 0.0664], ["C", 0.1667, 1.0, 0.0664], ["C", 0.3333, 0.3333, 0.0664], ["C", 0.5, 0.6667, 0.0664], ["C", 0.5, 0.1667, 0.0664], ["C", 0.6667, 0.5, 0.0664], ["C", 0.8333, 0.8333, 0.0664], ["C", 0.6667, 1.0, 0.0664], ["C", 0.8333, 0.3333, 0.0664], ["C", 0.0, 0.6667, 0.0664], ["C", 0.0, 0.1667, 0.0664], ["Si", 0.1667, 0.5, 0.1064], ["Si", 0.3333, 0.8333, 0.1064], ["Si", 0.1667, 1.0, 0.1064], ["Si", 0.3333, 0.3333, 0.1064], ["Si", 0.5, 0.6667, 0.1064], ["Si", 0.5, 0.1667, 0.1064], ["Si", 0.6667, 0.5, 0.1064], ["Si", 0.8333, 0.8333, 0.1064], ["Si", 0.6667, 1.0, 0.1064], ["Si", 0.8333, 0.3333, 0.1064], ["Si", 0.0, 0.6667, 0.1064], ["Si", 0.0, 0.1667, 0.1064], ["C", 0.1667, 0.6667, 0.1198], ["C", 0.3333, 0.0, 0.1198], ["C", 0.1667, 0.1667, 0.1198], ["C", 0.3333, 0.5, 0.1198], ["C", 0.5, 0.8333, 0.1198], ["C", 0.5, 0.3333, 0.1198], ["C", 0.6667, 0.6667, 0.1198], ["C", 0.8333, 0.0, 0.1198], ["C", 0.6667, 0.1667, 0.1198], ["C", 0.8333, 0.5, 0.1198], ["C", 0.0, 0.8333, 0.1198], ["C", 0.0, 0.3333, 0.1198], ["Si", 0.1667, 0.6667, 0.1596], ["Si", 0.3333, 0.0, 0.1596], ["Si", 0.1667, 0.1667, 0.1596], ["Si", 0.3333, 0.5, 0.1596], ["Si", 0.5, 0.8333, 0.1596], ["Si", 0.5, 0.3333, 0.1596], ["Si", 0.6667, 0.6667, 0.1596], ["Si", 0.8333, 0.0, 0.1596], ["Si", 0.6667, 0.1667, 0.1596], ["Si", 0.8333, 0.5, 0.1596], ["Si", 0.0, 0.8333, 0.1596], ["Si", 0.0, 0.3333, 0.1596], ["C", 1.0, 0.5, 0.1728], ["C", 0.1667, 0.8333, 0.1728], ["C", 0.0, 0.0, 0.1728], ["C", 0.1667, 0.3333, 0.1728], ["C", 0.3333, 0.6667, 0.1728], ["C", 0.3333, 0.1667, 0.1728], ["C", 0.5, 0.5, 0.1728], ["C", 0.6667, 0.8333, 0.1728], ["C", 0.5, 1.0, 0.1728], ["C", 0.6667, 0.3333, 0.1728], ["C", 0.8333, 0.6667, 0.1728], ["C", 0.8333, 0.1667, 0.1728], ["Si", 1.0, 0.5, 0.2128], ["Si", 0.1667, 0.8333, 0.2128], ["Si", 0.0, 0.0, 0.2128], ["Si", 0.1667, 0.3333, 0.2128], ["Si", 0.3333, 0.6667, 0.2128], ["Si", 0.3333, 0.1667, 0.2128], ["Si", 0.5, 0.5, 0.2128], ["Si", 0.6667, 0.8333, 0.2128], ["Si", 0.5, 1.0, 0.2128], ["Si", 0.6667, 0.3333, 0.2128], ["Si", 0.8333, 0.6667, 0.2128], ["Si", 0.8333, 0.1667, 0.2128], ["C", 0.1667, 0.6667, 0.2262], ["C", 0.3333, 0.0, 0.2262], ["C", 0.1667, 0.1667, 0.2262], ["C", 0.3333, 0.5, 0.2262], ["C", 0.5, 0.8333, 0.2262], ["C", 0.5, 0.3333, 0.2262], ["C", 0.6667, 0.6667, 0.2262], ["C", 0.8333, 0.0, 0.2262], ["C", 0.6667, 0.1667, 0.2262], ["C", 0.8333, 0.5, 0.2262], ["C", 0.0, 0.8333, 0.2262], ["C", 0.0, 0.3333, 0.2262], ["H", 0.1667, 0.6667, 0.2488], ["H", 0.3333, 0.0, 0.2488], ["H", 0.1667, 0.1667, 0.2488], ["H", 0.3333, 0.5, 0.2488], ["H", 0.5, 0.8333, 0.2488], ["H", 0.5, 0.3333, 0.2488], ["H", 0.6667, 0.6667, 0.2488], ["H", 0.8333, 0.0, 0.2488], ["H", 0.6667, 0.1667, 0.2488], ["H", 0.8333, 0.5, 0.2488], ["H", 0.0, 0.8333, 0.2488], ["H", 0.0, 0.3333, 0.2488], ["O", 0.6852, 0.8156, 0.6939], ["Ge", 0.2371, 0.9606, 0.6506], ["O", 0.6658, 0.2494, 0.6601], ["Ge", 0.5886, 0.7913, 0.8738], ["O", 0.297, 0.9215, 0.7703], ["O", 0.7542, 0.1249, 0.6969], ["O", 0.073, 0.6361, 0.7873], ["O", 0.5163, 0.5549, 0.7534], ["O", 0.8358, 0.5532, 0.6645], ["O", 0.6986, 0.7142, 0.8666], ["O", 0.9937, 0.4784, 0.6133], ["O", 0.3741, 0.1802, 0.8703], ["O", 0.9617, 0.1487, 0.848], ["O", 0.368, 0.0538, 0.9193], ["Si", 0.0023, 0.465, 0.7957], ["O", 0.6138, 0.2056, 0.889], ["O", 0.3122, 0.0983, 0.8171], ["Si", 0.4978, 0.4947, 0.647], ["O", 0.461, 0.4853, 0.6133], ["Ge", 0.2224, 0.7346, 0.765], ["O", 0.6918, 0.9676, 0.8627], ["O", 0.7375, 0.178, 0.8318], ["O", 0.8284, 0.0029, 0.9235], ["O", 0.9385, 0.6866, 0.8864], ["O", 0.8708, 0.4387, 0.867], ["Si", 0.7921, 0.96, 0.7761], ["Si", 0.7713, 0.6569, 0.8898], ["O", 0.6407, 0.8634, 0.7596], ["O", 0.3937, 0.9407, 0.8743], ["Si", 0.1153, 0.8038, 0.7106], ["O", 0.6434, 0.8372, 0.6128], ["O", 0.6728, 0.8253, 0.9639], ["Ge", 0.8069, 0.9998, 0.6897], ["O", 0.4718, 0.5004, 0.9651], ["O", 0.357, 0.6951, 0.6131], ["O", 0.1857, 0.7266, 0.7291], ["Si", 0.7093, 0.8367, 0.9301], ["O", 0.6656, 0.481, 0.8895], ["O", 0.1532, 0.6992, 0.8573], ["Si", 0.8184, 0.5368, 0.6989], ["O", 0.7693, 0.7309, 0.9199], ["O", 0.6564, 0.6367, 0.6489], ["O", 0.5064, 0.9817, 0.612], ["O", 0.0322, 0.2682, 0.9212], ["O", 0.8197, 0.4095, 0.9196], ["O", 0.1456, 0.9519, 0.7267], ["Si", 0.3284, 0.8022, 0.8532], ["Ge", 0.5362, 0.4121, 0.7383], ["Ge", 0.1263, 0.3064, 0.8356], ["O", 0.1269, 0.2023, 0.7476], ["O", 0.8453, 0.6541, 0.6123], ["Ge", 0.3906, 0.0099, 0.8002], ["O", 0.9432, 0.688, 0.7117], ["O", 0.8243, 0.3987, 0.7989], ["O", 0.4941, 0.8386, 0.6594], ["O", 0.1887, 0.3581, 0.968], ["O", 0.4105, 0.5458, 0.6681], ["O", 0.3147, 0.334, 0.8349], ["Si", 0.3939, 0.2406, 0.8376], ["O", 0.838, 0.6387, 0.9649], ["Si", 0.9779, 0.3302, 0.6275], ["O", 0.5675, 0.7934, 0.9109], ["Si", 0.6789, 0.2644, 0.813], ["Si", 0.9876, 0.9886, 0.6454], ["O", 0.9102, 0.9122, 0.7652], ["Si", 0.8174, 0.6655, 0.6454], ["O", 0.0907, 0.5367, 0.9017], ["O", 0.6669, 0.5148, 0.711], ["O", 0.8495, 0.178, 0.9653], ["O", 0.3721, 0.172, 0.6141], ["O", 0.0987, 0.2253, 0.8008], ["O", 0.4198, 0.7029, 0.7162], ["Si", 0.3257, 0.4993, 0.9528], ["Si", 0.7969, 0.0658, 0.8373], ["O", 0.6706, 0.3408, 0.9677], ["Si", 0.4381, 0.0958, 0.8878], ["Ge", 0.0353, 0.0173, 0.7385], ["Si", 0.0177, 0.5908, 0.8775], ["O", 0.8819, 0.0459, 0.6556], ["O", 0.489, 0.3475, 0.6564], ["Si", 0.7343, 0.375, 0.8894], ["O", 0.1796, 0.8339, 0.6786], ["O", 0.3707, 0.8657, 0.8215], ["Ge", 0.4881, 0.7003, 0.7499], ["O", 0.8344, 0.395, 0.7042], ["O", 0.1674, 0.3791, 0.8712], ["O", 0.9906, 0.4957, 0.9668], ["O", 0.1247, 0.3288, 0.6153], ["O", 0.9261, 0.8251, 0.6562], ["O", 0.7689, 0.9581, 0.8101], ["O", 0.5669, 0.143, 0.7902], ["Si", 0.941, 0.1362, 0.9427], ["O", 0.4195, 0.0686, 0.656], ["O", 0.5725, 0.3126, 0.8302], ["Si", 0.0393, 0.2435, 0.771], ["Si", 0.7968, 0.2739, 0.6796], ["O", 0.4851, 0.0112, 0.9658], ["Si", 0.5007, 0.8384, 0.6258], ["Si", 0.3483, 0.0217, 0.9522], ["O", 0.981, 0.9906, 0.6116], ["Si", 0.1407, 0.413, 0.9022], ["O", 0.0439, 0.3973, 0.7684], ["O", 0.3466, 0.6769, 0.7718], ["O", 0.0102, 0.0578, 0.9638], ["O", 0.9569, 0.0224, 0.707], ["O", 0.0747, 0.439, 0.8237], ["O", 0.3389, 0.1562, 0.9669], ["Ge", 0.8307, 0.4779, 0.9522], ["O", 0.9465, 0.3282, 0.6605], ["O", 0.4136, 0.7134, 0.8601], ["O", 0.296, 0.4853, 0.9198], ["O", 0.1545, 0.0675, 0.655], ["Ge", 0.5024, 0.7188, 0.6841], ["O", 0.842, 0.19, 0.612], ["O", 0.6426, 0.3197, 0.6135], ["O", 0.3332, 0.6458, 0.966], ["Si", 0.5244, 0.2297, 0.6408], ["O", 0.8653, 0.1277, 0.7661], ["O", 0.1777, 0.8581, 0.6172], ["O", 0.203, 0.8729, 0.964]]}, "structure_after_r2scan": {"lattice_angstrom": [[9.228, 5.328, 0.0], [-9.228, 5.328, 0.0], [0.0, 0.0, 47.318]], "sites_fractional": [["Si", 0.9973, 0.498, 0.5793], ["Si", 0.1693, 0.84, 0.5828], ["Si", 0.9977, 0.9992, 0.5787], ["Si", 0.1597, 0.3326, 0.581], ["Si", 0.3335, 0.6692, 0.579], ["Si", 0.3412, 0.1694, 0.5812], ["Si", 0.4931, 0.4971, 0.5798], ["Si", 0.6641, 0.8338, 0.5787], ["Si", 0.5002, 0.9981, 0.578], ["Si", 0.661, 0.3303, 0.5799], ["Si", 0.8341, 0.6643, 0.5789], ["Si", 0.8318, 0.1685, 0.5781], ["C", 0.164, 0.6685, 0.5676], ["C", 0.3326, 0.9991, 0.5663], ["C", 0.1678, 0.1676, 0.5678], ["C", 0.3269, 0.4982, 0.5665], ["C", 0.4981, 0.8314, 0.564], ["C", 0.4981, 0.3352, 0.5653], ["C", 0.6643, 0.6649, 0.567], ["C", 0.8308, 0.9996, 0.5656], ["C", 0.6638, 0.1657, 0.5654], ["C", 0.8298, 0.4959, 0.5659], ["C", 0.0004, 0.8326, 0.5663], ["C", 0.9981, 0.3329, 0.5644], ["Si", 0.1666, 0.6681, 0.5269], ["Si", 0.333, 1.0, 0.5265], ["Si", 0.1681, 0.1679, 0.5271], ["Si", 0.3321, 0.4997, 0.5265], ["Si", 0.5, 0.8334, 0.5253], ["Si", 0.5003, 0.334, 0.5262], ["Si", 0.6664, 0.6664, 0.5266], ["Si", 0.8329, 0.0002, 0.526], ["Si", 0.6665, 0.167, 0.5259], ["Si", 0.8328, 0.499, 0.5263], ["Si", 0.0013, 0.8336, 0.5265], ["Si", 0.0005, 0.3339, 0.5257], ["C", 0.1667, 0.5, 0.5127], ["C", 0.3333, 0.8333, 0.5127], ["C", 0.1667, 1.0, 0.5127], ["C", 0.3333, 0.3333, 0.5127], ["C", 0.5, 0.6667, 0.5127], ["C", 0.5, 0.1667, 0.5127], ["C", 0.6667, 0.5, 0.5127], ["C", 0.8333, 0.8333, 0.5127], ["C", 0.6667, 1.0, 0.5127], ["C", 0.8333, 0.3333, 0.5127], ["C", 0.0, 0.6667, 0.5127], ["C", 0.0, 0.1667, 0.5127], ["Si", 0.1667, 0.5, 0.4727], ["Si", 0.3333, 0.8333, 0.4727], ["Si", 0.1667, 1.0, 0.4727], ["Si", 0.3333, 0.3333, 0.4727], ["Si", 0.5, 0.6667, 0.4727], ["Si", 0.5, 0.1667, 0.4727], ["Si", 0.6667, 0.5, 0.4727], ["Si", 0.8333, 0.8333, 0.4727], ["Si", 0.6667, 1.0, 0.4727], ["Si", 0.8333, 0.3333, 0.4727], ["Si", 0.0, 0.6667, 0.4727], ["Si", 0.0, 0.1667, 0.4727], ["C", 0.1667, 0.6667, 0.4594], ["C", 0.3333, 0.0, 0.4594], ["C", 0.1667, 0.1667, 0.4594], ["C", 0.3333, 0.5, 0.4594], ["C", 0.5, 0.8333, 0.4594], ["C", 0.5, 0.3333, 0.4594], ["C", 0.6667, 0.6667, 0.4594], ["C", 0.8333, 0.0, 0.4594], ["C", 0.6667, 0.1667, 0.4594], ["C", 0.8333, 0.5, 0.4594], ["C", 0.0, 0.8333, 0.4594], ["C", 0.0, 0.3333, 0.4594], ["Si", 0.1667, 0.6667, 0.4195], ["Si", 0.3333, 0.0, 0.4195], ["Si", 0.1667, 0.1667, 0.4195], ["Si", 0.3333, 0.5, 0.4195], ["Si", 0.5, 0.8333, 0.4195], ["Si", 0.5, 0.3333, 0.4195], ["Si", 0.6667, 0.6667, 0.4195], ["Si", 0.8333, 0.0, 0.4195], ["Si", 0.6667, 0.1667, 0.4195], ["Si", 0.8333, 0.5, 0.4195], ["Si", 0.0, 0.8333, 0.4195], ["Si", 0.0, 0.3333, 0.4195], ["C", 1.0, 0.5, 0.4063], ["C", 0.1667, 0.8333, 0.4063], ["C", 0.0, 0.0, 0.4063], ["C", 0.1667, 0.3333, 0.4063], ["C", 0.3333, 0.6667, 0.4063], ["C", 0.3333, 0.1667, 0.4063], ["C", 0.5, 0.5, 0.4063], ["C", 0.6667, 0.8333, 0.4063], ["C", 0.5, 1.0, 0.4063], ["C", 0.6667, 0.3333, 0.4063], ["C", 0.8333, 0.6667, 0.4063], ["C", 0.8333, 0.1667, 0.4063], ["Si", 1.0, 0.5, 0.3663], ["Si", 0.1667, 0.8333, 0.3663], ["Si", 0.0, 0.0, 0.3663], ["Si", 0.1667, 0.3333, 0.3663], ["Si", 0.3333, 0.6667, 0.3663], ["Si", 0.3333, 0.1667, 0.3663], ["Si", 0.5, 0.5, 0.3663], ["Si", 0.6667, 0.8333, 0.3663], ["Si", 0.5, 1.0, 0.3663], ["Si", 0.6667, 0.3333, 0.3663], ["Si", 0.8333, 0.6667, 0.3663], ["Si", 0.8333, 0.1667, 0.3663], ["C", 0.1667, 0.6667, 0.353], ["C", 0.3333, 0.0, 0.353], ["C", 0.1667, 0.1667, 0.353], ["C", 0.3333, 0.5, 0.353], ["C", 0.5, 0.8333, 0.353], ["C", 0.5, 0.3333, 0.353], ["C", 0.6667, 0.6667, 0.353], ["C", 0.8333, 0.0, 0.353], ["C", 0.6667, 0.1667, 0.353], ["C", 0.8333, 0.5, 0.353], ["C", 0.0, 0.8333, 0.353], ["C", 0.0, 0.3333, 0.353], ["H", 0.1667, 0.6667, 0.3304], ["H", 0.3333, 0.0, 0.3304], ["H", 0.1667, 0.1667, 0.3304], ["H", 0.3333, 0.5, 0.3304], ["H", 0.5, 0.8333, 0.3304], ["H", 0.5, 0.3333, 0.3304], ["H", 0.6667, 0.6667, 0.3304], ["H", 0.8333, 0.0, 0.3304], ["H", 0.6667, 0.1667, 0.3304], ["H", 0.8333, 0.5, 0.3304], ["H", 0.0, 0.8333, 0.3304], ["H", 0.0, 0.3333, 0.3304], ["Si", 0.0019, 0.5002, 0.0011], ["Si", 0.1727, 0.8401, 0.9984], ["Si", 0.0032, 0.0117, 0.9977], ["Si", 0.1714, 0.3379, 0.0021], ["Si", 0.3349, 0.6664, 1.0], ["Si", 0.3352, 0.1674, 0.001], ["Si", 0.4981, 0.5005, 0.9997], ["Si", 0.67, 0.8322, 0.9982], ["Si", 0.5009, 0.0023, 0.0001], ["Si", 0.6665, 0.3337, 0.0017], ["Si", 0.8359, 0.6634, 0.9991], ["Si", 0.8364, 0.169, 0.9997], ["C", 0.1688, 0.6704, 0.0123], ["C", 0.3351, 0.0011, 0.0146], ["C", 0.169, 0.1688, 0.0135], ["C", 0.3362, 0.5033, 0.0151], ["C", 0.5031, 0.8345, 0.0118], ["C", 0.4998, 0.3352, 0.0134], ["C", 0.6687, 0.6657, 0.0121], ["C", 0.8333, 0.0001, 0.0126], ["C", 0.6685, 0.1666, 0.0131], ["C", 0.8351, 0.5, 0.0147], ["C", 0.0018, 0.8382, 0.0103], ["C", 0.0018, 0.3338, 0.0139], ["Si", 0.1674, 0.668, 0.0527], ["Si", 0.3336, 0.0001, 0.0535], ["Si", 0.167, 0.1667, 0.0531], ["Si", 0.3343, 0.5009, 0.0538], ["Si", 0.5009, 0.8337, 0.0524], ["Si", 0.4998, 0.3341, 0.0532], ["Si", 0.6671, 0.6665, 0.0525], ["Si", 0.8334, 0.9999, 0.0525], ["Si", 0.6673, 0.1665, 0.053], ["Si", 0.8338, 0.5003, 0.0536], ["Si", 0.0006, 0.8349, 0.0518], ["Si", 0.0002, 0.3334, 0.0534], ["C", 0.1667, 0.5, 0.0664], ["C", 0.3333, 0.8333, 0.0664], ["C", 0.1667, 1.0, 0.0664], ["C", 0.3333, 0.3333, 0.0664], ["C", 0.5, 0.6667, 0.0664], ["C", 0.5, 0.1667, 0.0664], ["C", 0.6667, 0.5, 0.0664], ["C", 0.8333, 0.8333, 0.0664], ["C", 0.6667, 1.0, 0.0664], ["C", 0.8333, 0.3333, 0.0664], ["C", 0.0, 0.6667, 0.0664], ["C", 0.0, 0.1667, 0.0664], ["Si", 0.1667, 0.5, 0.1064], ["Si", 0.3333, 0.8333, 0.1064], ["Si", 0.1667, 1.0, 0.1064], ["Si", 0.3333, 0.3333, 0.1064], ["Si", 0.5, 0.6667, 0.1064], ["Si", 0.5, 0.1667, 0.1064], ["Si", 0.6667, 0.5, 0.1064], ["Si", 0.8333, 0.8333, 0.1064], ["Si", 0.6667, 1.0, 0.1064], ["Si", 0.8333, 0.3333, 0.1064], ["Si", 0.0, 0.6667, 0.1064], ["Si", 0.0, 0.1667, 0.1064], ["C", 0.1667, 0.6667, 0.1198], ["C", 0.3333, 0.0, 0.1198], ["C", 0.1667, 0.1667, 0.1198], ["C", 0.3333, 0.5, 0.1198], ["C", 0.5, 0.8333, 0.1198], ["C", 0.5, 0.3333, 0.1198], ["C", 0.6667, 0.6667, 0.1198], ["C", 0.8333, 0.0, 0.1198], ["C", 0.6667, 0.1667, 0.1198], ["C", 0.8333, 0.5, 0.1198], ["C", 0.0, 0.8333, 0.1198], ["C", 0.0, 0.3333, 0.1198], ["Si", 0.1667, 0.6667, 0.1596], ["Si", 0.3333, 0.0, 0.1596], ["Si", 0.1667, 0.1667, 0.1596], ["Si", 0.3333, 0.5, 0.1596], ["Si", 0.5, 0.8333, 0.1596], ["Si", 0.5, 0.3333, 0.1596], ["Si", 0.6667, 0.6667, 0.1596], ["Si", 0.8333, 0.0, 0.1596], ["Si", 0.6667, 0.1667, 0.1596], ["Si", 0.8333, 0.5, 0.1596], ["Si", 0.0, 0.8333, 0.1596], ["Si", 0.0, 0.3333, 0.1596], ["C", 1.0, 0.5, 0.1728], ["C", 0.1667, 0.8333, 0.1728], ["C", 0.0, 0.0, 0.1728], ["C", 0.1667, 0.3333, 0.1728], ["C", 0.3333, 0.6667, 0.1728], ["C", 0.3333, 0.1667, 0.1728], ["C", 0.5, 0.5, 0.1728], ["C", 0.6667, 0.8333, 0.1728], ["C", 0.5, 1.0, 0.1728], ["C", 0.6667, 0.3333, 0.1728], ["C", 0.8333, 0.6667, 0.1728], ["C", 0.8333, 0.1667, 0.1728], ["Si", 1.0, 0.5, 0.2128], ["Si", 0.1667, 0.8333, 0.2128], ["Si", 0.0, 0.0, 0.2128], ["Si", 0.1667, 0.3333, 0.2128], ["Si", 0.3333, 0.6667, 0.2128], ["Si", 0.3333, 0.1667, 0.2128], ["Si", 0.5, 0.5, 0.2128], ["Si", 0.6667, 0.8333, 0.2128], ["Si", 0.5, 1.0, 0.2128], ["Si", 0.6667, 0.3333, 0.2128], ["Si", 0.8333, 0.6667, 0.2128], ["Si", 0.8333, 0.1667, 0.2128], ["C", 0.1667, 0.6667, 0.2262], ["C", 0.3333, 0.0, 0.2262], ["C", 0.1667, 0.1667, 0.2262], ["C", 0.3333, 0.5, 0.2262], ["C", 0.5, 0.8333, 0.2262], ["C", 0.5, 0.3333, 0.2262], ["C", 0.6667, 0.6667, 0.2262], ["C", 0.8333, 0.0, 0.2262], ["C", 0.6667, 0.1667, 0.2262], ["C", 0.8333, 0.5, 0.2262], ["C", 0.0, 0.8333, 0.2262], ["C", 0.0, 0.3333, 0.2262], ["H", 0.1667, 0.6667, 0.2488], ["H", 0.3333, 0.0, 0.2488], ["H", 0.1667, 0.1667, 0.2488], ["H", 0.3333, 0.5, 0.2488], ["H", 0.5, 0.8333, 0.2488], ["H", 0.5, 0.3333, 0.2488], ["H", 0.6667, 0.6667, 0.2488], ["H", 0.8333, 0.0, 0.2488], ["H", 0.6667, 0.1667, 0.2488], ["H", 0.8333, 0.5, 0.2488], ["H", 0.0, 0.8333, 0.2488], ["H", 0.0, 0.3333, 0.2488], ["O", 0.6831, 0.8088, 0.694], ["Ge", 0.2343, 0.9525, 0.651], ["O", 0.664, 0.2413, 0.6598], ["Ge", 0.5875, 0.7812, 0.8743], ["O", 0.2957, 0.9061, 0.7702], ["O", 0.7536, 0.1186, 0.697], ["O", 0.0708, 0.622, 0.7872], ["O", 0.5102, 0.539, 0.7533], ["O", 0.8334, 0.5469, 0.6641], ["O", 0.6993, 0.7071, 0.8664], ["O", 0.992, 0.4761, 0.6134], ["O", 0.373, 0.1688, 0.8695], ["O", 0.9601, 0.1362, 0.8475], ["O", 0.3661, 0.0472, 0.9192], ["Si", 0.0015, 0.4517, 0.7958], ["O", 0.6136, 0.1989, 0.8891], ["O", 0.3118, 0.0861, 0.8163], ["Si", 0.4972, 0.4904, 0.647], ["O", 0.4609, 0.4817, 0.6133], ["Ge", 0.2189, 0.7195, 0.7647], ["O", 0.6908, 0.9585, 0.8636], ["O", 0.7355, 0.165, 0.8317], ["O", 0.8276, 0.9962, 0.9233], ["O", 0.9391, 0.6787, 0.886], ["O", 0.8702, 0.4299, 0.8669], ["Si", 0.7897, 0.9429, 0.777], ["Si", 0.7726, 0.6502, 0.8896], ["O", 0.6381, 0.8476, 0.7607], ["O", 0.3951, 0.9319, 0.8746], ["Si", 0.1134, 0.7917, 0.7106], ["O", 0.6429, 0.835, 0.613], ["O", 0.6747, 0.8208, 0.9639], ["Ge", 0.8059, 0.9928, 0.6902], ["O", 0.4711, 0.4977, 0.9651], ["O", 0.3567, 0.6937, 0.6131], ["O", 0.1797, 0.7098, 0.7288], ["Si", 0.71, 0.8297, 0.9302], ["O", 0.6659, 0.4742, 0.8894], ["O", 0.1537, 0.6905, 0.857], ["Si", 0.8161, 0.5298, 0.6984], ["O", 0.7709, 0.7249, 0.9196], ["O", 0.6556, 0.6328, 0.6489], ["O", 0.5071, 0.9799, 0.6122], ["O", 0.031, 0.2611, 0.9214], ["O", 0.8211, 0.406, 0.9197], ["O", 0.144, 0.939, 0.727], ["Si", 0.3292, 0.7932, 0.8534], ["Ge", 0.5403, 0.4038, 0.7381], ["Ge", 0.1257, 0.2959, 0.8361], ["O", 0.1266, 0.1857, 0.749], ["O", 0.8451, 0.652, 0.6124], ["Ge", 0.3907, 0.9965, 0.7999], ["O", 0.9402, 0.6797, 0.7115], ["O", 0.8241, 0.3847, 0.7987], ["O", 0.4919, 0.8334, 0.6597], ["O", 0.1883, 0.3564, 0.968], ["O", 0.4091, 0.5407, 0.6679], ["O", 0.3124, 0.3208, 0.8341], ["Si", 0.3936, 0.2273, 0.8369], ["O", 0.8385, 0.6374, 0.9649], ["Si", 0.9781, 0.3287, 0.6276], ["O", 0.5665, 0.7835, 0.9113], ["Si", 0.6777, 0.251, 0.8126], ["Si", 0.9881, 0.9846, 0.6459], ["O", 0.9086, 0.8969, 0.7661], ["Si", 0.8166, 0.6615, 0.6454], ["O", 0.0915, 0.5278, 0.901], ["O", 0.664, 0.5082, 0.7104], ["O", 0.8477, 0.1725, 0.9652], ["O", 0.3711, 0.1705, 0.6143], ["O", 0.0947, 0.2084, 0.8016], ["O", 0.4189, 0.695, 0.7165], ["Si", 0.3255, 0.4964, 0.9528], ["Si", 0.7925, 0.052, 0.8376], ["O", 0.6707, 0.3398, 0.9675], ["Si", 0.4383, 0.0872, 0.8878], ["Ge", 0.0323, 0.0011, 0.7392], ["Si", 0.0177, 0.5826, 0.8771], ["O", 0.8829, 0.0414, 0.6564], ["O", 0.4899, 0.3442, 0.6566], ["Si", 0.735, 0.3686, 0.8896], ["O", 0.1781, 0.824, 0.6785], ["O", 0.3747, 0.8566, 0.8218], ["Ge", 0.485, 0.6869, 0.7501], ["O", 0.8302, 0.3875, 0.704], ["O", 0.1664, 0.3638, 0.8717], ["O", 0.9893, 0.4931, 0.9667], ["O", 0.1256, 0.3293, 0.6153], ["O", 0.9258, 0.8205, 0.6564], ["O", 0.7659, 0.942, 0.811], ["O", 0.5668, 0.1294, 0.7898], ["Si", 0.9386, 0.1294, 0.9429], ["O", 0.4166, 0.0632, 0.656], ["O", 0.5715, 0.3001, 0.8295], ["Si", 0.0369, 0.2278, 0.7714], ["Si", 0.7949, 0.2665, 0.6795], ["O", 0.4844, 0.0087, 0.9657], ["Si", 0.5004, 0.836, 0.6261], ["Si", 0.347, 0.0175, 0.9521], ["O", 0.9827, 0.9897, 0.6121], ["Si", 0.1408, 0.4043, 0.9025], ["O", 0.0438, 0.3822, 0.7688], ["O", 0.3419, 0.6603, 0.7718], ["O", 0.0089, 0.0536, 0.9639], ["O", 0.9524, 0.0124, 0.7084], ["O", 0.0745, 0.426, 0.8238], ["O", 0.3382, 0.1525, 0.9667], ["Ge", 0.8305, 0.4765, 0.9522], ["O", 0.9457, 0.3237, 0.6606], ["O", 0.4127, 0.7028, 0.8605], ["O", 0.2961, 0.4791, 0.9198], ["O", 0.1545, 0.0616, 0.6558], ["Ge", 0.5005, 0.713, 0.6841], ["O", 0.843, 0.1884, 0.6121], ["O", 0.6403, 0.3156, 0.6135], ["O", 0.3322, 0.6427, 0.9658], ["Si", 0.5218, 0.2246, 0.6408], ["O", 0.8634, 0.1119, 0.7674], ["O", 0.1768, 0.8543, 0.6173], ["O", 0.2022, 0.8695, 0.964]]}, "definitions": "The barrier for holes is the channel's valence edge less the insulator's, and that for electrons is the insulator's conduction edge less the channel's. By our own rule, the glass's valence edge passes over one filled level for every 20 anions, which in oxides usually puts it 0.2 to 0.7 eV under the highest, and with nitrogen can put it further. Its conduction edge passes over up to as many empty levels that are spread over fewer than ten atoms.", "run_times": ["r²SCAN and HSE06 on the channel's crystal (8 atoms): 8 s on 16 vCPUs (Intel Xeon).", "melt, quench and vibrations of the glass with PET-MAD, 6 runs (120 atoms): 1,180 to 2,224 s each on 4 vCPUs (AMD EPYC, Intel Xeon).", "r²SCAN relaxation of the glass in the DFT code, 6 runs (120 atoms): 95 to 246 s each on 16 vCPUs (AMD EPYC, Intel Xeon).", "levels of the glass in the DFT code, once with HSE06 and twice with dielectric-dependent PBE0, 6 runs (120 atoms): 286 to 622 s each on 16 vCPUs (AMD EPYC).", "melt and quench of the insulator on the channel with PET-MAD, 10 runs (288 atoms): 823 to 2,573 s each on 16 vCPUs (AMD EPYC, Intel Xeon).", "r²SCAN relaxation of the stack in the DFT code, 10 runs (384 atoms): 162 to 491 s each on 16 vCPUs (AMD EPYC, Intel Xeon)."]}